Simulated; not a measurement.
{"formula": "Sr2Pd4InSn3", "space_group": "P-4m2", "property": "Mössbauer parameters", "of": {"nucleus": "119Sn"}, "method": {"name": "r²SCAN", "program": "dft", "known_error": "In our tests its isomer shifts missed 27 measured ones by 0.12 mm/s on average, and its splittings were typically a quarter off, and too large for tin(II)."}, "notes": ["The parameters are for atoms at rest. Velocities are for the γ ray of 23.87 keV. The splitting has the sign of eQVzz, for the excited level's tabulated quadrupole moment Q of −132 mb (Stone, IAEA, INDC(NDS)-0833, 2021). A site's number counts its element's sites in the structure's order.", "The isomer shift is against CaSnO₃ or SnO₂, from the density at the nucleus by a straight line that is fitted to the measured shifts of 27 sites. How well it ranks similar crystals hasn't been tested.", "Spin–orbit coupling is left out, which can move the gradients at and beside In and Sn. In our tests it moved some heavy elements' by next to nothing, and Bi's in Bi₂Se₃ by over half."], "structure": {"cell": {"a": 4.644, "c": 10.786}, "sites": [["Sr", "2g", 0, 0.5, 0.2437], ["Pd", "1a", 0, 0, 0], ["Pd", "1b", 0.5, 0.5, 0], ["Pd", "2g", 0, 0.5, 0.6321], ["In", "1c", 0.5, 0.5, 0.5], ["Sn", "1d", 0, 0, 0.5], ["Sn", "2g", 0, 0.5, 0.8784]], "relaxed_in": "r²SCAN", "starting_structure": "a calculated one from the Alexandria database"}, "values": {"sites": {"Sn1": {"isomer_shift_mm_per_s": 1.82, "quadrupole_splitting_mm_per_s": 0.76, "Vzz_1e21_V_per_m2": -9.13, "asymmetry": 0, "Vzz_axis": "along c"}, "Sn2": {"isomer_shift_mm_per_s": 1.83, "quadrupole_splitting_mm_per_s": -0.03}}, "mean_isomer_shift_mm_per_s": 1.83}, "ground_state": {"method": "r²SCAN", "program": "dft", "energy_above_hull_meV_per_atom": 0, "magnetic_order": "none"}, "notes_on_the_results": {"notes": ["At Sn2, a coarser mesh of k-points changes the quadrupole splitting by 0.01 mm/s.", "So its gradient, in 10²¹ V/m², isn't given as a value: Vzz = +0.35 at right angles to c and η = 0.30.", "By Löwdin's projections, Sn1's valence shell holds 1.33 s and 2.74 p electrons, of which the p orbital along the axis of Vzz holds 1.03 electrons, and the two across it 0.86 each on average; Sn2's valence shell holds 1.36 s and 2.80 p electrons, of which the p orbital along the axis of Vzz holds 0.94 electrons, and the two across it 0.93 each on average. These counts move charge from anions to cations, so they compare only between sites with like neighbours, and to about 0.03 electron. In our tests an imbalance of under 0.2 electron followed the gradient poorly. In a few test crystals an s electron was worth about +3.6 mm/s of shift, and a p electron −0.4."]}, "run_times": {"this_property": ["r²SCAN single point with electric field gradients (10 atoms, 1,620 k-points): 29 s on 16 vCPUs (AMD EPYC).", "r²SCAN single point with electric field gradients (10 atoms, 784 k-points): 57 s on 4 vCPUs (AMD EPYC).", "r²SCAN single point (10 atoms, 384 k-points): 44 s on 4 vCPUs (AMD EPYC).", "Together these used 14 vCPU-minutes."]}}